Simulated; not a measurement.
{"formula": "SmRu4B4", "space_group": "I4_1/acd", "property": "Mössbauer parameters", "of": {"nucleus": "99Ru"}, "method": {"name": "r²SCAN", "program": "our DFT code", "known_error": "In our tests its isomer shifts missed 11 measured ones by 0.06 mm/s on average, of a range of 1.9."}, "notes": ["The parameters are for atoms at rest. Velocities are for the γ ray of 89.4 keV. The coupling is eQVzz, for the excited level's tabulated quadrupole moment Q of +231 mb (Stone, IAEA, INDC(NDS)-0833, 2021).", "The isomer shift is against Ru metal, from the density at the nucleus by a straight line that is fitted to the measured shifts of 11 sites. Four of those are complex ions, which we calculated in salts of our own choice. We haven't compared this nucleus's calculated couplings with measured ones. Any hyperfine field from the 4f moments of Sm is left out.", "Where the asymmetry is near 1, the signs and Vzz's axis say little.", "The remaining notes are on the crystal's structure and ground state.", "A real form can lie above another if it is made at high pressure or temperature. DFT can also misrank two forms, as r²SCAN puts rutile above anatase, and hcp Co above bcc.", "Sm is calculated as trivalent, with its 4f electrons held in the core, so their moment and levels are left out. Its PAW file is pslibrary's, regenerated with an added f projector that was set by agreement with VASP."], "caution": "The crystal's structure or ground state is in some doubt; see the notes after the results.", "structure": {"origin_choice": 2, "cell": {"a": 7.485, "c": 15.034}, "sites": [["Sm", "8b", 0, 0.25, 0.125], ["Ru", "32g", 0.1154, 0.1038, 0.4366], ["B", "32g", 0.1429, 0.0834, 0.2935]], "relaxed_in": "r²SCAN", "starting_structure": "a calculated one from the Materials Project"}, "values": {"sites": {"Ru": {"isomer_shift_mm_per_s": -0.23, "quadrupole_coupling_mm_per_s": -0.44, "Vzz_1e21_V_per_m2": -5.66, "asymmetry": 0.85, "Vzz_axis": "towards a neighbouring B"}}}, "ground_state": {"method": "r²SCAN", "program": "our DFT code", "energy_above_hull_meV_per_atom": 16, "magnetic_order_without_4f_moments": "none"}, "notes_on_the_results": {"notes": ["By Löwdin's projections, Ru's d orbitals hold 7.21 electrons, and dxy + dx²−y² − (dxz + dyz)/2 − dz² is +0.10, with z along the axis of Vzz. These counts move charge from anions to cations, so they compare only between sites with like neighbours, and to about 0.03 electron. A positive imbalance makes Vzz more positive, but uneven p orbitals, which aren't counted, often outweigh it.", "The remaining notes are on the crystal's structure and ground state.", "Another structure of this formula, one built by analogy with a form of SmOs₄B₄, in space group P4_2/n, lies 16 meV per atom below the crystal."]}, "run_times": {"this_property": ["Our DFT code, r²SCAN single point with electric field gradients, 2 runs (36 atoms): 13 s (147 k-points) and 23 s (245 k-points) on 16 vCPUs (AMD EPYC).", "Our DFT code, r²SCAN single point (36 atoms, 200 k-points): 30 s on 16 vCPUs (AMD EPYC).", "Together these used 18 vCPU-minutes."]}}